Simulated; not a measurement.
{"formula": "NaCdSe", "space_group": "P-1", "property": "orbital make-up of the electronic states", "method": {"name": "r²SCAN+rVV10, with Löwdin's projections of the states", "program": "our DFT code", "known_error": "In our tests on 61 crystals, our DFT code and VASP agreed within 0.05 eV on a centre and 1 point on a share nine times in ten, but another choice of orbitals often changes a share by 10 to 60% of itself, and typically moves a centre by 0.1 eV, or by 0.3 for an early metal's d and 0.7 for a metal's p."}, "notes": ["Our DFT code projects the states on free atoms' orbitals, made orthogonal by Löwdin's method, and our own script averages over energy, so counts and shares are approximate.", "A shell's centre is the mean energy of the middle 80% of its filled states, over all its element's atoms, and its marks are the means around their 10% and 90% points. Its count includes its share of the bonds, so a formally empty shell has one too.", "In our tests against measurement (in arXiv:1505.05245 and arXiv:2007.11150), r²SCAN put the d states of Zn and Cd 1.6 to 3.2 eV too high.", "Energies are from the valence-band top, and states are counted down to −17 eV. A shell may have gaps between its marks, so its centre is a mean and needn't be a level. Weight in a distant band can pull a mark far out, and the centre too.", "The shares of the highest filled and the lowest empty state are means over any states that are degenerate with them. Those within 0.3 eV can differ, since a flatter band nearby can outweigh that state.", "These states are calculated without spin–orbit coupling, which would split Se 4p.", "The remaining notes are on the crystal's structure and ground state.", "The gap in r²SCAN+rVV10 is typically 20 to 30% too narrow, by our tests."], "caution": "Some of these results are doubtful; see the notes after them.", "structure": {"cell": {"a": 4.101, "b": 5.719, "c": 6.875, "alpha": 70, "beta": 77.39, "gamma": 78.39}, "sites": [["Na", "2i", 0.1739, 0.2101, 0.1134], ["Cd", "2i", 0.368, 0.2173, 0.5492], ["Se", "2i", 0.2386, 0.6612, 0.2192]], "relaxed_in": "r²SCAN+rVV10", "starting_structure": "a calculated one from the Alexandria database"}, "values": {"filled_shells": {"Cd 4d": {"electrons_per_atom": 10.0, "centre_eV": -8.5, "lower_mark_eV": -8.9, "upper_mark_eV": -8.1}, "Se 4p": {"electrons_per_atom": 5.3, "centre_eV": -2.46, "lower_mark_eV": -4.4, "upper_mark_eV": -1.1}}, "shares_within_0.3_eV_of_the_valence_band_top_percent": {"Se 4p": 60, "Cd 4d": 1, "the rest": 39}, "shares_within_0.3_eV_of_the_conduction_band_bottom_percent": {"Se 4p": 7, "the rest": 93}, "shares_of_the_highest_filled_state_percent": {"Se 4p": 64, "Cd 4d": 1, "the rest": 35}, "shares_of_the_lowest_empty_state_percent": {"Se 4p": 4, "the rest": 96}}, "ground_state": {"method": "r²SCAN+rVV10", "program": "our DFT code", "energy_above_hull_meV_per_atom": 62, "magnetic_order": "none"}, "notes_on_the_results": {"notes": ["The rest of the states lies in shells that aren't named, such as most elements' outer s, or in no orbital, as between the atoms. At the conduction-band bottom it is so large that the named shells are a poor description. Most metals' empty p shells aren't projected on, so their neighbours' counts and shares take in part of that weight."]}, "run_times": {"this_property": ["Our DFT code, r²SCAN+rVV10 single point with density of states (6 atoms, 140 k-points, 1,386-point k-mesh for the density of states): 44 s on 16 vCPUs (Intel Xeon)."]}}